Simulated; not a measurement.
{"formula": "Sc4Co2RuSn", "space_group": "R-3m", "property": "orbital make-up of the electronic states", "method": {"name": "r²SCAN, with Löwdin's projections of the states", "program": "our DFT code", "known_error": "In our tests on 61 crystals, our DFT code and VASP agreed within 0.05 eV on a centre and 1 point on a share nine times in ten, but another choice of orbitals often changes a share by 10 to 60% of itself, and typically moves a centre by 0.1 eV, or by 0.3 for an early metal's d and 0.7 for a metal's p."}, "notes": ["Our DFT code projects the states on free atoms' orbitals, made orthogonal by Löwdin's method, and our own script averages over energy, so counts and shares are approximate.", "A shell's centre is the mean energy of the middle 80% of its filled states, over all its element's atoms, and its marks are the means around their 10% and 90% points. Its count includes its share of the bonds, so a formally empty shell has one too.", "Energies are from the Fermi level, and states are counted down to −12 eV, or −17 for Sc 3d, Sn 5s and Sn 5p. A shell may have gaps between its marks, so its centre is a mean and needn't be a level. Weight in a distant band can pull a mark far out, and the centre too.", "Densities of states are of both spins, and are converged to about 5%, except beside narrow peaks and in dips. Those at the Fermi level are averaged over about 0.1 eV, so beside a steep edge they take in its tail.", "The rest of the states lies in shells that aren't named, such as most elements' outer s, or in no orbital, as between the atoms. Most metals' empty p shells aren't projected on, so their neighbours' counts and shares take in part of that weight.", "The d shell of Sc is wide enough to take in part of the neighbours' states, so its weight in the filled states and at the Fermi level can be too high.", "These states are calculated without spin–orbit coupling, which would split Sn 5p.", "The remaining notes are on the crystal's structure and ground state.", "r²SCAN puts the magnetic metals Cr, Fe and Co too low in energy beside many of their compounds, so one that has been made can seem unstable, most of all where that element is among its competing phases.", "r²SCAN can give a metal moments that are too large, or that the real one lacks, and can choose the wrong order."], "values": {"filled_shells": {"Sc 3d": {"electrons_per_atom": 1.9, "centre_eV": -1.81, "lower_mark_eV": -3.7, "upper_mark_eV": -0.4}, "Co 3d": {"electrons_per_atom": 7.8, "centre_eV": -1.95, "lower_mark_eV": -3.2, "upper_mark_eV": -1.0}, "Ru 4d": {"electrons_per_atom": 7.6, "centre_eV": -1.98, "lower_mark_eV": -3.1, "upper_mark_eV": -1.1}, "Sn 5s": {"electrons_per_atom": 1.4, "centre_eV": -7.99, "lower_mark_eV": -8.8, "upper_mark_eV": -4.7}, "Sn 5p": {"electrons_per_atom": 3.4, "centre_eV": -2.74, "lower_mark_eV": -4.7, "upper_mark_eV": -1.0}}, "states_at_the_fermi_level_per_eV_per_atom": 0.26, "mean_states_per_eV_per_atom_in_ranges_from_the_fermi_level": {"−1.5 to 0 eV": 1.03, "−0.3 to 0 eV": 0.48, "0 to 0.3 eV": 0.26, "0 to 1.5 eV": 0.41}, "shares_at_the_fermi_level_percent": {"Sc 3d": 55, "Co 3d": 14, "Ru 4d": 4, "Sn 5p": 3, "Sn 5s": 1, "the rest": 24}, "states_at_the_fermi_level_per_eV_per_atom_of_its_element": {"Sc 3d": 0.28, "Co 3d": 0.14, "Ru 4d": 0.09, "Sn 5s": 0.013, "Sn 5p": 0.057}}, "structure": {"cell": {"a": 4.645, "c": 22.868}, "sites": [["Sc", "6c", 0, 0, 0.1153], ["Sc", "6c", 0, 0, 0.3681], ["Co", "6c", 0, 0, 0.2482], ["Ru", "3a", 0, 0, 0], ["Sn", "3b", 0, 0, 0.5]], "relaxed_in": "r²SCAN", "starting_structure": "a calculated one from the Alexandria database"}, "ground_state": {"method": "r²SCAN", "program": "our DFT code", "energy_above_hull_meV_per_atom": 31, "magnetic_order": "antiferromagnetic"}, "notes_on_the_results": {"notes": ["Within 1.5 eV of the Fermi level the density of states, per eV and atom and averaged over about 0.1 eV, is highest (2.19) at −1.20 eV. It stays above half of that from −2.48 to −0.93 eV, which reaches beyond those 1.5 eV. Within 1.5 eV of the Fermi level it is lowest (0.22) at +0.10 eV."]}, "run_times": {"this_property": ["Our DFT code, r²SCAN single point with density of states (16 atoms, 9×9×9 k-mesh, 16×16×16 k-mesh for the density of states, spin-polarised): 2.7 min on 16 vCPUs (AMD EPYC)."]}}